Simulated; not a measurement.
{"formula": "K3AuI", "space_group": "P2_1/m", "property": "orbital make-up of the electronic states", "method": {"name": "r²SCAN+rVV10, with Löwdin's projections of the states", "program": "our DFT code", "known_error": "In our tests on 61 crystals, our DFT code and VASP agreed within 0.05 eV on a centre and 1 point on a share nine times in ten, but another choice of orbitals often changes a share by 10 to 60% of itself, and typically moves a centre by 0.1 eV, or by 0.3 for an early metal's d and 0.7 for a metal's p."}, "notes": ["Our DFT code projects the states on free atoms' orbitals, made orthogonal by Löwdin's method, and our own script averages over energy, so counts and shares are approximate.", "A shell's centre is the mean energy of the middle 80% of its filled states, over all its element's atoms, and its marks are the means around their 10% and 90% points. Its count includes its share of the bonds, so a formally empty shell has one too.", "Energies are from the Fermi level, and states are counted down to −12 eV, or −17 for K 3p and I 5p. A shell may have gaps between its marks, so its centre is a mean and needn't be a level. Weight in a distant band can pull a mark far out, and the centre too.", "Densities of states are of both spins, and are converged to about 5%, except beside narrow peaks and in dips. Those at the Fermi level are averaged over about 0.1 eV, so beside a steep edge they take in its tail.", "The empty d shell of K isn't projected on, though those of Ca, Sr and Ba are. So the other atoms' figures take in part of that weight, and can read up to about a fifth higher than they would beside one of those three.", "These states are calculated without spin–orbit coupling, which would split Au 5d and I 5p."], "caution": "Some of these results are doubtful; see the notes after them.", "structure": {"cell": {"a": 9.599, "b": 4.64, "c": 9.392, "beta": 103.54}, "sites": [["K", "2e", 0.0745, 0.25, 0.228], ["K", "2e", 0.5758, 0.25, 0.8097], ["K", "2e", 0.7494, 0.25, 0.401], ["Au", "2e", 0.4192, 0.25, 0.4412], ["I", "2e", 0.2273, 0.25, 0.9162]], "relaxed_in": "r²SCAN+rVV10", "starting_structure": "a calculated one from the Alexandria database"}, "values": {"filled_shells": {"K 3p": {"electrons_per_atom": 6.0, "centre_eV": -16.25, "lower_mark_eV": -16.7, "upper_mark_eV": -15.9}, "Au 5d": {"electrons_per_atom": 9.9, "centre_eV": -4.25, "lower_mark_eV": -5.1, "upper_mark_eV": -3.4}, "I 5p": {"electrons_per_atom": 5.7, "centre_eV": -4.97, "lower_mark_eV": -5.3, "upper_mark_eV": -4.5}}, "states_at_the_fermi_level_per_eV_per_atom": 0.24, "mean_states_per_eV_per_atom_in_ranges_from_the_fermi_level": {"−1.5 to 0 eV": 0.13, "−0.3 to 0 eV": 0.22, "0 to 0.3 eV": 0.36, "0 to 1.5 eV": 0.54}, "shares_at_the_fermi_level_percent": {"I 5p": 4, "Au 5d": 1, "the rest": 96}, "states_at_the_fermi_level_per_eV_per_atom_of_its_element": {"Au 5d": 0.01, "I 5p": 0.044}}, "ground_state": {"method": "r²SCAN+rVV10", "program": "our DFT code", "energy_above_hull_meV_per_atom": 66, "magnetic_order": "none"}, "notes_on_the_results": {"notes": ["Within 1.5 eV of the Fermi level the density of states, per eV and atom and averaged over about 0.1 eV, is highest (0.86) at +1.20 eV. Unaveraged, it is under 0.002, as in a gap or a very light band, from about −1.73 to −1.03 eV.", "The rest of the states lies in shells that aren't named, such as most elements' outer s, or in no orbital, as between the atoms. At the Fermi level it is so large that the named shells are a poor description. Most metals' empty p shells aren't projected on, so their neighbours' counts and shares take in part of that weight."]}, "run_times": {"this_property": ["Our DFT code, r²SCAN+rVV10 single point with density of states (10 atoms, 128 k-points, 784-point k-mesh for the density of states): 74 s on 16 vCPUs (Intel Xeon)."]}}